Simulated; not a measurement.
{"formula": "Nb", "space_group": "Im-3m", "property": "relaxed structure and ground state", "method": {"name": "optB86b-vdW", "program": "VASP 6.6.1", "in_general": "The crystal is relaxed with density functional theory in VASP, a plane-wave PAW code, using optB86b-vdW, a nonlocal van der Waals functional, with spin. DFT starts from a learned potential's guess (PET-MAD or PET-OMat) where that lies near the starting structure, and from the starting structure too where the guess goes far. A few collinear magnetic orders are tried wherever a moment survives, and the relaxation keeps the starting symmetry unless such an order lowers it. All this is at 0 K, for perfectly ordered crystals, without zero-point energy, spin–orbit coupling or a Hubbard U. VASP gives the energies, forces and stresses, and our own optimiser moves the atoms and the cell, with the stress corrected for the finite cutoff."}, "values": {"volume_Å3_per_atom": 17.79, "density_g_per_cm3": 8.67, "formation_energy_eV_per_atom": 0.0, "band_gap_eV": 0.0, "magnetic_order": "none"}, "structure": {"cell": {"a": 3.289}, "sites": [["Nb", "2a", 0, 0, 0]], "relaxed_in": "optB86b-vdW", "starting_structure": "a measured one from the Crystallography Open Database", "before_relaxation": {"space_group": "Im-3m", "cell": {"a": 3.306}, "sites": [["Nb", "2a", 0, 0, 0]]}}, "measured": ["Measured at an unlisted temperature: a = 3.300 Å (Wyckoff, Crystal Structures, volume 1, 1963; COD 9008546). The relaxed volume is 1.0% smaller.", "The calculation began from the structure of COD 1539041 (Roberge, Journal of the Less-Common Metals 40, 161, 1975)."], "notes_on_the_results": {"notes": ["Relaxed Nb: space group Im-3m, 1 atom in the primitive cell, 17.79 Å³ per atom, 8.67 g/cm³", "Neighbours: Nb has 14 Nb (8 at 2.85 and 6 at 3.29 Å).", "Formation energy: 0.000 eV per atom, from bcc Nb (space group Im-3m).", "Magnetism: no moments. No lower state came from starting with parallel or opposed spins. The first, coarse run had moments, which died in the relaxation.", "Band gap (optB86b-vdW): none, so it is a metal. The density of states at the Fermi level, averaged over about 0.1 eV, is 1.52 per eV per atom."]}, "run_times": {"this_calculation": ["VASP, optB86b-vdW single point, 6 runs (light settings): from 11 s (1 atom, 13×13×13 k-mesh) to 28 s (2 atoms, 1,024 k-points, spin-polarised) on 16 vCPUs, summing to 99 s.", "The learned potential PET-OMat, finite-difference Hessian to precondition DFT's relaxation, 3 runs (1 atom): 9 to 12 s each on 4 vCPUs (AMD EPYC), summing to 30 s.", "VASP, optB86b-vdW relaxation, 3 runs (1 atom, 3 steps): from 41 s (19×19×19 k-mesh) to 54 s (14×14×14 k-mesh, spin-polarised) on 16 vCPUs, summing to 2.5 min.", "VASP, optB86b-vdW single point with band energies (1 atom, 14×14×14 k-mesh, bands at 198 k-points): 20 s on 16 vCPUs (AMD EPYC).", "Together these used 73 vCPU-minutes."]}}